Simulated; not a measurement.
{"step": "CH3N* → CH3* + N*", "face": "NiSi₂(111)", "about": "Part of a network of reactions for the thermal atomic layer deposition of NiSi2 on itself. The slab was cut from the crystal at rev-vdW-DF2's lattice (a = 5.437 Å), and is 10.9 Å thick, with its lowest 50% of atoms held and Si outermost. In rev-vdW-DF2 it had the lowest surface energy of 18 endings of 9 low-index faces that aren't polar, each in its smallest cell, at chemical potentials midway between those of the film's equilibria with its two neighbouring solids. In rev-vdW-DF2's tests of this slab with Cl, CO and an adatom, a finer k-mesh than the energies' moved an energy of adsorption by up to 0.02 eV (2.5%), a wider cell (where the site was the same) by 0.009 eV (1.1%), and more held layers by 0.01 eV (1.2%), where the percentages are of those energies' mean size.", "method": "Plane-wave PAW DFT in our DFT code. rev-vdW-DF2 made the structures and vibrations, from starts that learned potentials proposed, and r²SCAN+rVV10, optB88-vdW and RPBE are single points on those structures. optB88-vdW is close kin to rev-vdW-DF2, so their agreement shows little, and RPBE has no dispersion, so it binds large fragments too weakly. A star marks what is adsorbed. Each fragment is alone in its cell on a clean face, where a film that grows is crowded and rough. Energies are electronic, with no zero-point energy unless they say so. The slab is Ni36Si72, with its lowest 54 atoms held, in a cell of 1.15 nm² by 27.5 Å, with a dipole correction. Its k-mesh is 2×2 shifted for structures and 3×3 shifted for energies, which are extrapolated from a Gaussian smearing of 0.2 eV. Each energy had a search for lower electronic states. rev-vdW-DF2's also tested for a magnet, and the other methods have spin only where it found one. Wavenumbers are with the slab held still, so by the reduced mass the stretch of a bond to one of its atoms is too low, by up to about half where that atom is much the lighter. Reactants and products are each at their lowest found, and apart, from runs that aren't among those timed here. Atoms count as bonded within 1.22 times the sum of their covalent radii plus 0.1 Å, and hollows of different stacking aren't told apart.", "search": "The learned potential PET-MAD began 18 scans and 40 guesses with the bonds half made, and refined the lowest, which it also tried at 24 other places. Another learned potential climbed from 32 copies of the lowest tops. DFT tried 4 of the lowest paths, and a lower one may exist. Moves between sites and conformers are taken to be faster than the step. One calculator jumped between all these structures, which is the likely cause of any warning on its trajectory's energy.", "known_errors": ["Against 15 barriers of small molecules on Ru, Rh, Ir and NiAl, derived from measurements (three are those of functionals that match molecular beams, one of them RPBE), the mean absolute error was 0.41 eV (46% of the mean size) in rev-vdW-DF2, 0.50 (55%) in r²SCAN+rVV10, 0.35 (39%) in optB88-vdW and 0.16 (18%) in RPBE. On average rev-vdW-DF2 put the 7 from the gas 0.56 eV (77%) too low, the 5 splittings on the surface 0.29 eV (31%) too low and the 3 recombinations 0.28 eV (22%) too high. In rev-vdW-DF2, 29 differences between them of over 0.2 eV (0.87 on average) were 58% off, and 86% had the right sign. So rev-vdW-DF2 missed our pass mark (0.2 eV and 25%, with differences under 50% off and 85% right in sign). RPBE met it. Trends between faces are barely tested. No measured case had a halogen, a precursor or a large ligand, or was on Mo or a silicide.", "A random 162 steps were searched again on PET-MAD alone, about three times as hard and from another seed. In rev-vdW-DF2 its top was over 0.1 eV lower (about 14% of a typical barrier) in 24, and that much higher in 11. Only 10 of the lower ones were converged saddles that lead to the products, and those were at most 0.5 eV lower.", "As a test of the program alone, VASP made r²SCAN+rVV10 single points on the same structures for 1099 steps of smaller fragments without spin. Its barriers differed from our DFT code's by a mean 0.004 eV (0.6% of their mean size), and by at most 0.03."], "outcome": "The top is a saddle that was converged on DFT's forces, with a negative curvature along its mode. DFT relaxations from its two sides gave the structures before and after it. Those could stop at 0.05 eV/Å, so either may be a shelf and no true minimum.", "top_above_the_reactants_eV": {"rev-vdW-DF2": 2.06, "r²SCAN+rVV10": 2.25, "optB88-vdW": 2.03, "RPBE": 1.98, "range": "0.27 eV, 13% of their mean size (0.22 eV without RPBE)"}, "reaction_energy_eV": {"rev-vdW-DF2": -0.16, "r²SCAN+rVV10": -0.21, "optB88-vdW": -0.25, "RPBE": -0.26, "range": "0.10 eV, 45% of their mean size (0.09 eV without RPBE)", "signs": "agree"}, "rates": {"about": "By transition-state theory, at kT/h over the highest in free energy of the top and the two sides, with no tunnelling, diffusion or count of equivalent paths. Where two fragments meet, a constant is per site, and is to be multiplied by both coverages. The adsorbate's atoms vibrate harmonically on a rigid slab, with imaginary modes and those under 50 cm⁻¹ raised to that, which understates the entropy of what is loosely bound.", "°C": [200, 300, 400], "forward": {"rev-vdW-DF2_zero_point_change_to_the_top_eV": -0.12, "rev-vdW-DF2_prefactor_over_the_top_at_300_°C_per_s": "4.3e+13", "log10_rate_constant_per_s": {"rev-vdW-DF2": [-7.2, -3.4, -0.8], "r²SCAN+rVV10": [-9.1, -5.1, -2.2], "optB88-vdW": [-6.8, -3.2, -0.6], "RPBE": [-6.3, -2.7, -0.2], "range": [2.8, 2.4, 2.0], "range_without_RPBE": [2.3, 1.9, 1.6]}}, "backward": {"rev-vdW-DF2_zero_point_change_to_the_top_eV": -0.05, "rev-vdW-DF2_prefactor_over_the_top_at_300_°C_per_s": "2.6e+13", "log10_rate_constant_per_s": {"rev-vdW-DF2": [-9.8, -5.7, -2.8], "r²SCAN+rVV10": [-12.3, -7.8, -4.6], "optB88-vdW": [-10.4, -6.2, -3.2], "RPBE": [-10.0, -5.9, -2.9], "range": [2.5, 2.1, 1.8], "range_without_RPBE": [2.5, 2.1, 1.8]}}}, "in_rev-vdW-DF2": {"apart": {"CH3N*": "N to 1 Ni and 2 Si", "CH3*": "C to 1 Si", "N*": "N to 1 Ni and 2 Si"}, "along_the_path": {"before": {"eV_against_the_top_on_the_structures_mesh": -2.06, "parting_C1–N5_Å": 1.48, "bonded": "N to 1 Ni and 2 Si"}, "top": {"eV_against_the_top_on_the_structures_mesh": 0.0, "parting_C1–N5_Å": 2.2, "bonded": "N to 1 Ni and 2 Si"}, "after": {"eV_against_the_top_on_the_structures_mesh": -2.27, "parting_C1–N5_Å": 3.19, "bonded": "C to 1 Si; N to 1 Ni and 2 Si"}}, "at_the_top": {"bonds_to_the_slab_Å": {"N5–Si(s)": [1.86, 1.86], "N5–Ni(s)": [2.0]}, "own_bonds_Å": {"C1–H2": 1.09, "C1–H3": 1.09, "C1–H4": 1.09}, "bader_charge_e": -1.51, "bader_charges_e": {"C1": -0.1, "H2": 0.04, "H3": 0.06, "H4": 0.04, "N5": -1.55}, "work_function_eV": {"clean": 4.74, "with_it": 4.53}, "d_band_centre_of_the_bonded_atoms_when_clean_eV": -2.67, "largest_move_of_a_slab_atom_Å": 0.37, "wavenumbers_cm-1": "498i 52 99 213 280 427 460 664 743 1047 1361 1416 2981 3107 3116", "structure_Å": "C1 0.00 0.00 2.34; H2 1.01 0.41 2.46; H3 -0.73 0.53 2.95; H4 -0.08 -1.09 2.43; N5 -1.43 0.85 0.90; Ni(s) -0.94 0.57 -1.02; Si(s) -2.76 -0.25 0.22; Si(s) -1.14 2.56 0.22"}}, "run_times": ["a search for a fragment's poses with the learned potential PET-MAD (113 atoms): 173 s on 16 vCPUs (AMD EPYC).", "a search for a step's saddles with the learned potential PET-MAD (113 atoms): 2,219 s on 16 vCPUs (Intel Xeon).", "rev-vdW-DF2 search for a saddle and its ends in our DFT code, with the learned potential PET-MAD choosing the steps, 2 runs (113 atoms): 619 to 1,182 s each on 16 vCPUs (AMD EPYC).", "rev-vdW-DF2 relaxation of a slab in our DFT code (108 atoms): 33 s on 16 vCPUs (AMD EPYC).", "rev-vdW-DF2 single point on a slab in our DFT code, with a search for lower electronic states, 3 runs (108 to 113 atoms): 26 to 305 s each on 16 vCPUs (AMD EPYC).", "r²SCAN+rVV10 single point on a slab in our DFT code, with a search for lower electronic states, 2 runs (108 to 113 atoms): 128 to 175 s each on 16 vCPUs (AMD EPYC).", "optB88-vdW single point on a slab in our DFT code, with a search for lower electronic states, 2 runs (108 to 113 atoms): 47 to 142 s each on 16 vCPUs (AMD EPYC, Intel Xeon).", "RPBE single point on a slab in our DFT code, with a search for lower electronic states, 2 runs (108 to 113 atoms): 44 to 45 s each on 16 vCPUs (AMD EPYC).", "searches for saddles and their ends with a learned potential, and not DFT (113 atoms): 24 s on one shared H100.", "rev-vdW-DF2 force constants of an adsorbate by finite differences in our DFT code (113 atoms): 551 s on 16 vCPUs (AMD EPYC)."]}